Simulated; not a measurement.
{"formula": "BaTi2O5", "space_group": "Pnma", "property": "point defect", "of": {"defect": "interstitial H"}, "method": {"name": "DD-RSH-CAM supercell at one k-point, with the atoms held where r²SCAN left them after a search in PBEsol, and corrected for its size", "program": "Our DFT code for the hybrid's energies, with VASP 6.6.1 for the search and the defect's orbitals, our DFT code for the band gap and the permittivities, and pydefect 0.10.1 for the correction", "known_error": "This sort of defect wasn't checked systematically, but donors' levels deeper than 0.1 eV were 0.4 eV from measured ones on average, and anion vacancies' 0.2 eV. Those checks against measurement, and any on this hybrid's levels in the notes, took its energies from VASP, and weren't repeated with our DFT code's, which are used here."}, "notes": ["Charges from +1 to −1 were calculated, in a supercell of 96 atoms whose images lie 10.3 Å apart. There, at one mean-value k-point, away from Γ, VASP relaxed eleven defect structures with PBEsol, and then, with r²SCAN, the best at each charge that the defect held. A relaxation stops, often at its first step in the second functional, once it is predicted to gain under 4 meV more in the first or 8 meV in the second, and that gain is counted. One that runs out of steps may have up to 50 meV left. The size correction (after Kumagai and Oba) uses a static permittivity of 15 to 25 by axis.", "Only its likeliest places were calculated, so a lower one may have been missed. Only the nearest neighbours are listed, so longer bonds may be left out.", "The remaining notes are on the crystal's structure and ground state.", "In a wide-gap oxide of Ti, V, Nb, Ta, Mo or W, the gap in r²SCAN is typically 0 to 15% below the measured edge of absorption, by our tests."], "caution": "Some of these results are doubtful; see the notes after them.", "structure": {"cell": {"a": 10.304, "b": 3.919, "c": 10.913}, "sites": [["Ba", "4c", 0.05, 0.25, 0.177], ["Ti", "4c", 0.1468, 0.25, 0.5923], ["Ti", "4c", 0.2662, 0.25, 0.8974], ["O", "4c", 0.0996, 0.25, 0.9246], ["O", "4c", 0.1992, 0.25, 0.417], ["O", "4c", 0.2654, 0.25, 0.7201], ["O", "4c", 0.3258, 0.25, 0.0694], ["O", "4c", 0.4893, 0.25, 0.8508]], "relaxed_in": "r²SCAN", "starting_structure": "a calculated one from the Materials Project"}, "values": {"host_band_gap_eV": 6.02, "stable_charges": [1, 0, -1], "transition_levels": [{"charges": "+1/0", "above_valence_band_eV": 4.32, "below_conduction_band_eV": 1.7}, {"charges": "0/-1", "above_valence_band_eV": 5.88, "below_conduction_band_eV": 0.14}]}, "ground_state": {"method": "r²SCAN", "program": "our DFT code", "energy_above_hull_meV_per_atom": 1, "magnetic_order": "none"}, "notes_on_the_results": {"notes": ["VASP then ran DD-RSH-CAM on four of the defect's structures and on the perfect cell, with the atoms held. Those are the states that were stable in r²SCAN or might become so, and the hybrid hasn't tested any other charge. The valence-band top is the perfect cell's highest level, moved by r²SCAN's step from its k-point to the true top, and the gap of 6.0 eV is DD-RSH-CAM's by our DFT code. DD-RSH-CAM's share of exact exchange falls from 100% at short range to 23% at long range, which is the inverse of the crystal's electronic permittivity, and is half way between at 0.3 Å. Where a band edge is made of d levels whose shell isn't full, DD-RSH-CAM's gap can be far too wide: by 1 to 3 eV in the monoxides from MnO to NiO (Liu et al., 2020, J. Phys.: Condens. Matter 32, 015502). In our tests it is 0.7 eV too wide in TiO₂, whose shell is empty, and in LiCoO₂, whose cobalt has no moment, it is 6.5 eV where HSE06 gives 4.2. Our DFT code then ran each of VASP's DD-RSH-CAM supercells again, with its own PAW files, starting from VASP's spins, and sought no other spin. The hybrid's energies and forces, the potentials for its size corrections and the perfect cell's levels are all our DFT code's. VASP's runs give only the shapes and heights of the defect's orbitals, which decide whether a state counts, and the atoms' shares of the spin.", "As the Fermi level rises through the gap, the defect's charge goes from +1 to 0, then −1. (+1/0) lies 4.32 eV above the valence-band top and 1.70 eV below the conduction-band bottom. (0/−1) lies 5.88 eV above the valence-band top and 0.14 eV below the conduction-band bottom.", "Counting from the valence-band top, the study from r²SCAN's energies, in HSE06's gap of 4.5 eV, has (+1/0) at 3.77 eV; (0/−1) unsettled at 4.34 eV. That puts (+1/0) 0.76 eV below HSE06's conduction-band bottom. That study's energy at a charge of 0 isn't plain r²SCAN's, whose self-interaction tends to spread a carrier. The trapped electron's energy is taken from its orbital, as calculated in the same structure without that carrier.", "At a charge of +1, it has 1 O at 0.97 Å. At a charge of 0, with one unpaired electron and 93% of the atoms' spin on one Ti, it has 1 O at 0.97 Å. At a charge of −1, it has 1 Ti at 1.91 Å, 2 O at 2.26 to 2.32 Å and 2 Ba at 2.49 Å.", "At a charge of 0, DD-RSH-CAM leaves a force of 1.3 eV/Å, net of any in the perfect cell, on an atom, so that state might gain up to some tenths of an eV by relaxing. With self-interaction taken out, the study in r²SCAN traps an electron 0.76 eV from the conduction-band bottom, at a charge of 0. Methods can differ by half an eV or more on such a carrier, even on one structure.", "In the study in r²SCAN, the last electron at a charge of −1 is bound hardly more deeply, if at all, than one that traps itself in the perfect crystal, which gains perhaps 0.26 eV with its self-interaction avoided. So it may belong or pass to the host, and that charge may not be stable."]}, "run_times": {"this_property": ["Our DFT code, r²SCAN DFPT permittivity and Born charges with their ground state (32 atoms, 24 k-points, further k-points of its own for the field's response): 19 s on 16 vCPUs (AMD EPYC).", "Our DFT code, RPA@r²SCAN dielectric matrix at one q-point with its ground state (32 atoms, 2 k-points, 1,838 empty bands, 150 eV screening cutoff): 86 s on 16 vCPUs (AMD EPYC).", "Our DFT code, DD-RSH-CAM single point (32 atoms, 12 k-points): 2.5 min on 16 vCPUs (AMD EPYC).", "Our DFT code, DD-RSH-CAM's screened stand-in single point with band energies (32 atoms, 12 k-points, bands at 1 k-point): 3.0 min on 16 vCPUs (AMD EPYC).", "Our DFT code, r²SCAN single point (32 atoms, 24 k-points): 22 s on 4 vCPUs (AMD EPYC).", "Our DFT code, HSE06 single point with band energies (32 atoms, 12 k-points, bands at 1 k-point): 1.8 min on 16 vCPUs (AMD EPYC).", "Our DFT code, r²SCAN single point with band energies (32 atoms, 48 k-points, bands at 4 k-points): 11 s on 16 vCPUs (AMD EPYC).", "Our DFT code, r²SCAN DFPT Γ-point phonons, permittivity and Born charges with their ground state (32 atoms, 24 k-points, further k-points of its own for the field's response): 1.7 min on 16 vCPUs (AMD EPYC).", "pydefect, finite-size charge corrections, 21 runs: 2 to 5 s each on 4 vCPUs, summing to 55 s.", "Our DFT code, DD-RSH-CAM single point of a supercell, 5 runs (1 k-point): from 14 min (97 atoms) to 57 min (97 atoms, spin-polarised) on 4 vCPUs (Intel Xeon), summing to 2.4 h.", "Its runs, timed or not, include those on the perfect crystal, and the semilocal search for the defect's structures."]}}